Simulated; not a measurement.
{"material": "amorphous SiO₂/largely crystalline HfO₂ with an oxide layer of 50% Lu and 50% Nb", "family": "dipole layers between amorphous silica and largely crystalline hafnia", "design": {"dopant": "Nb", "codopant": "Lu", "share": 50}, "added_cations_1e14_per_cm2": {"Lu": 3.63, "Nb": 3.63}, "method": "Learned potentials made this structure. NEP89 quenched the two films, and PET-MAD relaxed them, and then, with every mass set to 25 u, melted the middle of the stack at 5000 K, held it at 3200 K for 4.5 ps, cooled it to 1400 K in 9 ps and then to 100 K, and relaxed it. r²SCAN at 500 eV (PAW, Γ point, dipole correction) then relaxed it for up to 12 steps, towards 0.12 eV/Å. Atoms tagged 0 stayed where the potentials put them, and those tagged 2 moved as one body. The undoped stacks' and crystalline oxides' values were calculated beforehand in the DFT code, with the same PAW files. A threshold shift is the vacuum step of a blank, which is the same stack with a layer of HfO₂, less this stack's.", "check_against_measurements": "This method missed its check: for six elements, differences between mean shifts were 0.32 V off, where 0.25 was allowed and predicting no change gives 0.44. That supports a large change's direction, and not its size. The other quantities are unchecked. No measured shift was compared for Lu. No measured shift was compared for Nb.", "limits": "There is no silicon channel, gate metal or fixed charge, and the layer was put at the interface by hand. The potentials have no explicit long-range electrostatics. PET-MAD's energies favour large dipoles more than r²SCAN's do, so it probably exaggerates differences between layers. The slab's free faces can set its gap. The melt's height is fixed by an assumed volume for each oxide, which the added thickness mostly repeats.", "note": "This is one small glass. Its step scatters from glass to glass by 0.6 to 1.2 V, depending on the layer, so only the mean of many is a prediction. A state's shares are as the DFT code divides it among the atoms, and another division would give other shares.", "zero_of_the_shifts": "The blank only adds HfO₂ to HfO₂, which should shift nothing, yet its vacuum step lies 0.26 ± 0.05 V from that of the stack with no layer, for an unknown cause. So the zero of these shifts is unsure by about that much, and those from the blank were mostly more negative than the measured ones.", "threshold_shift_of_all_cells_V": {"mean": 0.104, "standard_error": 0.074, "cells": 128, "mean_from_the_stack_with_no_layer": 0.369}, "r2SCAN": {"vacuum_step_hafnia_less_silica_eV": -2.143, "slab_gap_eV": 3.673, "highest_filled_state_shares": {"Si": 0.01, "O": 0.91, "Hf": 0.02, "Nb": 0.0, "Lu": 0.06}, "lowest_empty_state_shares": {"Si": 0.0, "O": 0.38, "Hf": 0.62, "Nb": 0.0, "Lu": 0.0}, "threshold_shift_V": 1.522, "largest_force_left_eV_per_angstrom": 0.077, "dopants": {"Lu": {"effective_coordination_number": 5.65, "oxygen_bond_angstrom": 2.215, "share_of_its_oxygens_on_Si": 0.33, "share_of_its_oxygens_on_Hf": 0.67}, "Nb": {"effective_coordination_number": 4.39, "oxygen_bond_angstrom": 1.897, "share_of_its_oxygens_on_Si": 0.47, "share_of_its_oxygens_on_Hf": 0.29}}, "Si_O_Si_bridges": 41, "oxygens_on_one_Si": 14, "O_O_bonds": 0}, "structure_from_the_learned_potentials": {"cell_angstrom": [10.5, 10.5, 30.0], "elements": "Si O O Si Si O O O O Si O O O Si O Si O Si O O O O Si O Si Si Si Si O O Si O O O Si Si Si Si O O O O Si O O O Si O O O O O O O O Si O O O O O O O O O Si O Si O Si O Si O O O Hf O O Hf O Hf Hf Hf O O Hf Hf O Hf O O O Hf O Hf O O O O O Hf Hf O O Hf O Hf O O O O O O Hf Hf O O Hf O O O O O Hf O Hf O O O Hf O Hf O O O Hf Hf O O Hf O O O O O O O Nb O O Lu O O O O O Nb Lu Lu Lu O O O Nb O O O Nb", "tags": "011110101110101011011100011100110011010010000101001111111101111000100001212211212121211222211211112122212211112111122122121122222212211212112121111111111111111111111111", "positions_angstrom": [[6.169, 8.598, 8.742], [0.986, 9.94, 11.808], [9.536, 3.211, 9.805], [9.974, 9.971, 11.249], [9.427, 4.365, 16.05], [3.147, 6.063, 6.983], [2.201, 4.867, 11.004], [7.966, 6.501, 6.239], [5.769, 7.487, 9.951], [6.075, 9.307, 14.176], [2.607, 4.067, 14.586], [3.481, 0.656, 8.402], [7.491, 5.107, 10.085], [1.668, 5.991, 7.673], [5.496, 8.148, 15.172], [1.436, 3.488, 6.374], [1.818, 8.496, 13.93], [8.811, 0.161, 14.023], [7.749, 8.847, 8.933], [0.434, 1.856, 19.048], [5.156, 0.9, 10.453], [2.932, 5.521, 16.701], [9.06, 3.06, 6.719], [9.16, 4.525, 7.364], [2.323, 1.757, 8.59], [8.915, 4.456, 10.65], [6.056, 5.902, 10.467], [1.236, 6.089, 10.601], [2.502, 4.258, 5.36], [5.231, 5.897, 5.583], [8.779, 7.857, 9.698], [8.946, 3.962, 14.576], [0.892, 1.212, 9.112], [1.892, 6.64, 9.153], [7.247, 7.3, 12.489], [7.998, 3.248, 13.504], [6.396, 6.218, 6.727], [1.878, 8.67, 12.342], [6.425, 4.864, 7.664], [9.197, 1.808, 7.753], [9.469, 3.001, 16.968], [5.918, 7.503, 7.582], [6.14, 3.351, 7.087], [2.119, 2.193, 7.038], [5.834, 2.175, 8.156], [3.063, 2.863, 9.624], [3.899, 4.96, 6.01], [2.047, 3.029, 17.058], [10.445, 3.09, 5.779], [4.702, 3.563, 6.338], [1.412, 7.286, 11.647], [10.092, 0.15, 15.023], [10.19, 5.522, 10.681], [8.51, 3.833, 12.086], [6.17, 6.12, 12.081], [3.545, 4.04, 10.691], [4.77, 4.956, 10.077], [9.336, 0.71, 10.394], [7.493, 2.953, 6.204], [0.473, 4.889, 15.936], [8.185, 7.416, 11.152], [10.025, 8.752, 10.164], [6.413, 3.508, 13.768], [9.209, 6.753, 8.57], [0.376, 6.528, 6.752], [5.028, 0.92, 8.821], [9.069, 9.871, 12.616], [9.854, 1.72, 9.235], [5.696, 10.062, 8.321], [9.309, 6.097, 7.122], [1.32, 4.409, 7.733], [1.994, 4.36, 16.052], [7.4, 10.166, 22.822], [9.227, 10.04, 20.806], [2.146, 2.43, 24.587], [5.65, 3.802, 23.112], [8.458, 5.439, 16.714], [0.731, 9.667, 18.132], [3.902, 6.385, 24.215], [7.835, 7.48, 19.639], [2.15, 3.8, 23.114], [5.955, 8.362, 19.174], [9.149, 9.052, 23.115], [2.719, 8.081, 16.895], [5.653, 5.24, 24.638], [7.562, 0.899, 20.8], [0.592, 5.843, 20.513], [7.399, 7.64, 22.63], [0.402, 6.387, 24.215], [0.397, 7.639, 22.63], [9.15, 7.682, 24.588], [2.053, 9.554, 20.848], [2.073, 8.477, 19.037], [5.652, 10.49, 24.637], [2.183, 3.048, 19.24], [7.249, 8.734, 17.463], [7.587, 1.971, 19.038], [6.881, 10.196, 19.278], [2.147, 7.68, 24.59], [4.362, 2.368, 15.213], [2.149, 9.051, 23.116], [7.402, 6.387, 24.214], [3.895, 7.639, 22.631], [9.197, 2.156, 20.927], [0.4, 1.138, 24.212], [0.4, 10.165, 22.824], [0.333, 0.927, 20.869], [5.536, 1.596, 20.575], [2.152, 4.329, 21.053], [2.255, 0.414, 16.216], [0.396, 2.388, 22.628], [5.45, 6.755, 20.36], [0.156, 7.499, 19.457], [7.032, 0.493, 17.471], [7.297, 5.817, 20.65], [9.15, 10.49, 24.638], [3.894, 2.388, 22.629], [5.765, 3.092, 19.18], [0.402, 4.916, 22.825], [2.151, 10.489, 24.639], [2.507, 6.725, 20.054], [5.647, 2.432, 24.583], [5.694, 4.31, 21.099], [3.947, 5.476, 20.709], [2.153, 5.239, 24.64], [3.9, 1.138, 24.213], [9.147, 2.432, 24.584], [3.9, 4.915, 22.824], [5.648, 7.681, 24.586], [9.15, 3.802, 23.112], [5.142, 10.388, 16.684], [7.401, 1.138, 24.211], [3.899, 10.164, 22.825], [5.252, 6.955, 17.648], [7.22, 4.547, 19.125], [5.65, 9.052, 23.114], [3.929, 0.242, 20.495], [7.396, 2.391, 22.628], [5.509, 9.398, 21.086], [9.248, 8.765, 18.396], [9.151, 5.24, 24.638], [9.207, 5.061, 20.91], [7.401, 4.917, 22.822], [3.984, 9.275, 19.067], [4.115, 3.658, 12.186], [0.63, 4.53, 19.063], [3.967, 4.184, 19.156], [4.505, 3.886, 14.044], [3.399, 9.037, 11.823], [5.764, 2.21, 17.392], [1.026, 9.006, 15.749], [2.275, 1.61, 20.767], [5.103, 0.045, 13.808], [8.009, 7.028, 13.857], [3.008, 1.254, 12.39], [4.783, 5.564, 14.882], [3.907, 1.233, 16.666], [0.275, 1.257, 16.939], [9.177, 3.475, 19.088], [7.803, 7.244, 15.914], [7.511, 9.91, 14.821], [8.99, 0.191, 17.58], [6.392, 8.698, 12.694], [4.148, 6.95, 16.236], [8.281, 1.644, 13.654], [9.708, 8.041, 16.619], [3.571, 1.493, 18.642], [4.286, 0.19, 12.052]]}, "structure_after_r2SCAN": {"cell_angstrom": [10.5, 10.5, 30.0], "elements": "Si O O Si Si O O O O Si O O O Si O Si O Si O O O O Si O Si Si Si Si O O Si O O O Si Si Si Si O O O O Si O O O Si O O O O O O O O Si O O O O O O O O O Si O Si O Si O Si O O O Hf O O Hf O Hf Hf Hf O O Hf Hf O Hf O O O Hf O Hf O O O O O Hf Hf O O Hf O Hf O O O O O O Hf Hf O O Hf O O O O O Hf O Hf O O O Hf O Hf O O O Hf Hf O O Hf O O O O O O O Nb O O Lu O O O O O Nb Lu Lu Lu O O O Nb O O O Nb", "tags": "011110101110101011011100011100110011010010000101001111111101111000100001212211212121211222211211112122212211112111122122121122222212211212112121111111111111111111111111", "positions_angstrom": [[6.169, 8.598, 8.742], [1.034, 9.937, 11.753], [9.585, 3.235, 9.742], [10.026, 9.979, 11.194], [9.667, 4.544, 15.81], [3.147, 6.063, 6.983], [2.273, 4.884, 11.015], [7.966, 6.501, 6.239], [5.779, 7.509, 9.954], [6.202, 9.44, 14.056], [2.815, 4.324, 14.347], [3.481, 0.656, 8.402], [7.519, 5.147, 10.029], [1.668, 5.991, 7.673], [5.604, 8.307, 15.052], [1.436, 3.488, 6.374], [2.04, 8.509, 13.826], [8.96, 0.249, 13.926], [7.749, 8.847, 8.933], [0.666, 2.107, 18.772], [5.174, 0.967, 10.439], [3.091, 5.69, 16.551], [9.06, 3.06, 6.719], [9.16, 4.525, 7.364], [2.323, 1.757, 8.59], [8.954, 4.488, 10.556], [6.082, 5.922, 10.422], [1.279, 6.079, 10.595], [2.502, 4.258, 5.36], [5.231, 5.897, 5.583], [8.805, 7.878, 9.67], [9.113, 4.187, 14.36], [0.892, 1.212, 9.112], [1.892, 6.64, 9.153], [7.287, 7.329, 12.435], [8.146, 3.338, 13.415], [6.396, 6.218, 6.727], [1.972, 8.683, 12.238], [6.425, 4.864, 7.664], [9.197, 1.808, 7.753], [9.727, 3.16, 16.68], [5.918, 7.503, 7.582], [6.14, 3.351, 7.087], [2.119, 2.193, 7.038], [5.834, 2.175, 8.156], [3.076, 2.89, 9.578], [3.899, 4.96, 6.01], [2.25, 3.205, 16.778], [10.445, 3.09, 5.779], [4.702, 3.563, 6.338], [1.439, 7.296, 11.62], [10.282, 0.222, 14.858], [10.239, 5.524, 10.646], [8.536, 3.826, 11.952], [6.198, 6.142, 12.048], [3.598, 4.059, 10.624], [4.796, 4.997, 9.996], [9.338, 0.727, 10.397], [7.493, 2.953, 6.204], [0.684, 5.099, 15.654], [8.244, 7.415, 11.122], [10.058, 8.783, 10.094], [6.583, 3.597, 13.726], [9.209, 6.753, 8.57], [0.376, 6.528, 6.752], [5.028, 0.92, 8.821], [9.124, 9.894, 12.558], [9.854, 1.72, 9.235], [5.696, 10.062, 8.321], [9.309, 6.097, 7.122], [1.32, 4.409, 7.733], [2.194, 4.561, 15.814], [7.638, 10.541, 22.532], [9.455, 10.286, 20.52], [2.384, 2.806, 24.297], [5.888, 4.177, 22.822], [8.737, 5.566, 16.605], [0.923, 9.912, 17.902], [4.14, 6.761, 23.925], [8.062, 7.748, 19.395], [2.388, 4.176, 22.824], [6.146, 8.635, 18.925], [9.387, 9.427, 22.825], [2.894, 8.235, 16.771], [5.89, 5.615, 24.348], [7.769, 1.162, 20.493], [0.83, 6.082, 20.21], [7.636, 8.015, 22.34], [0.64, 6.762, 23.925], [0.635, 8.014, 22.34], [9.387, 8.057, 24.298], [2.286, 9.858, 20.593], [2.289, 8.724, 18.792], [5.889, 10.866, 24.348], [2.406, 3.298, 18.953], [7.428, 8.953, 17.248], [7.807, 2.241, 18.726], [7.085, 10.469, 18.988], [2.385, 8.056, 24.3], [4.466, 2.508, 14.958], [2.387, 9.426, 22.826], [7.639, 6.762, 23.924], [4.132, 8.014, 22.341], [9.417, 2.395, 20.628], [0.638, 1.513, 23.922], [0.638, 10.54, 22.534], [0.559, 1.207, 20.58], [5.761, 1.887, 20.284], [2.392, 4.609, 20.761], [2.466, 0.531, 15.975], [0.634, 2.764, 22.338], [5.689, 7.044, 20.157], [0.381, 7.75, 19.213], [7.233, 0.722, 17.164], [7.529, 6.08, 20.364], [9.388, 10.865, 24.348], [4.131, 2.764, 22.339], [6.004, 3.35, 18.869], [0.639, 5.291, 22.535], [2.388, 10.864, 24.349], [2.737, 6.988, 19.8], [5.885, 2.807, 24.294], [5.921, 4.584, 20.807], [4.191, 5.729, 20.389], [2.39, 5.614, 24.35], [4.138, 1.513, 23.923], [9.385, 2.807, 24.294], [4.138, 5.29, 22.535], [5.885, 8.057, 24.296], [9.388, 4.178, 22.822], [5.333, 10.566, 16.476], [7.638, 1.514, 23.921], [4.137, 10.54, 22.535], [5.462, 7.106, 17.487], [7.437, 4.814, 18.852], [5.887, 9.428, 22.824], [4.141, 0.531, 20.217], [7.633, 2.766, 22.338], [5.762, 9.735, 20.812], [9.441, 9.022, 18.202], [9.389, 5.616, 24.348], [9.442, 5.301, 20.632], [7.639, 5.293, 22.532], [4.204, 9.525, 18.835], [4.269, 3.634, 12.061], [0.867, 4.779, 18.761], [4.195, 4.414, 18.86], [4.701, 4.047, 13.876], [3.466, 9.086, 11.678], [5.936, 2.423, 17.11], [1.204, 9.103, 15.589], [2.494, 1.913, 20.524], [5.203, 0.154, 13.693], [8.059, 7.066, 13.795], [2.958, 1.282, 12.35], [5.015, 5.696, 14.821], [4.082, 1.392, 16.429], [0.506, 1.414, 16.695], [9.394, 3.74, 18.773], [7.969, 7.352, 15.836], [7.624, 10.065, 14.715], [9.181, 0.411, 17.332], [6.492, 8.763, 12.606], [4.341, 7.084, 16.077], [8.482, 1.76, 13.627], [9.874, 8.198, 16.454], [3.752, 1.7, 18.389], [4.273, 0.268, 12.0]]}, "run_times": ["melt and quench of 2 cells with the learned potential PET-MAD, 64 runs (168 atoms): 2,389 to 7,216 s each on 4 vCPUs (AMD EPYC, Intel Xeon).", "r²SCAN relaxation, 128 runs (168 atoms): 129 to 948 s each on 16 vCPUs (AMD EPYC, Intel Xeon).", "HSE06 single point, 4 runs (168 atoms): 418 to 875 s each on 16 vCPUs (AMD EPYC, Intel Xeon)."]}